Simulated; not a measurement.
{"formula": "HfCo", "space_group": "Pm-3m", "property": "relaxed structure and ground state", "method": {"name": "BEEF-vdW", "program": "VASP 6.6.1", "in_general": "The crystal is relaxed with density functional theory in VASP, a plane-wave PAW code, using BEEF-vdW, a nonlocal van der Waals functional that was trained on molecules, solids and surfaces, with spin. DFT starts from a learned potential's guess (PET-MAD or PET-OMat) where that lies near the starting structure, and from the starting structure too where the guess goes far. A few collinear magnetic orders are tried wherever a moment survives, and the relaxation keeps the starting symmetry unless such an order lowers it. All this is at 0 K, for perfectly ordered crystals, without zero-point energy, spin–orbit coupling or a Hubbard U. VASP gives the energies, forces and stresses, and our own optimiser moves the atoms and the cell, with the stress corrected for the finite cutoff."}, "caution": "Some of these results are doubtful; see the notes after them.", "values": {"volume_Å3_per_atom": 15.97, "density_g_per_cm3": 12.35, "formation_energy_eV_per_atom": -0.393, "band_gap_eV": 0.0, "magnetic_order": "ferromagnetic", "net_spin_moment_μB_per_formula_unit": 0.95, "largest_atomic_spin_moment_μB": 1.14}, "structure": {"cell": {"a": 3.173}, "sites": [["Hf", "1a", 0, 0, 0], ["Co", "1b", 0.5, 0.5, 0.5]], "relaxed_in": "BEEF-vdW", "starting_structure": "a measured one from the Crystallography Open Database", "before_relaxation": {"space_group": "Pm-3m", "cell": {"a": 3.164}, "sites": [["Hf", "1a", 0, 0, 0], ["Co", "1b", 0.5, 0.5, 0.5]]}}, "measured": ["Measured at an unlisted temperature: a = 3.164 Å (Journal of the Less-Common Metals 64, 277, 1979; COD 1525530). The relaxed volume is 0.9% larger."], "notes_on_the_results": {"notes": ["Relaxed HfCo: space group Pm-3m, 2 atoms in the primitive cell, 15.97 Å³ per atom, 12.35 g/cm³", "Neighbours: Hf has 8 Co at 2.75 Å and 6 Hf at 3.17 Å. Co has 8 Hf at 2.75 Å and 6 Co at 3.17 Å.", "Formation energy: −0.393 eV per atom, from hcp Hf (space group P6_3/mmc) and ferromagnetic hcp Co (space group P6_3/mmc).", "Magnetism: ferromagnetic, with a net moment of 0.95 μB per formula unit (μ₀M = 0.345 T). The moments within atomic spheres, whose radii are about 0.4 of each atom's shortest bond and so grow with it, are Hf −0.08, Co 1.14 μB.", "This is the lowest state found from nine collinear starts. On the structure to which parallel spins first relaxed, rougher runs with fewer k-points give the states these energies in meV per Co, by the share of Co–Co pairs that are opposed: half at 3.18 Å and 2/3 at 4.49 Å, −43; 2/3 at 3.18 Å and half at 4.49 Å (0.9 μB on Co), −41; 1/3 at 3.18 Å and 2/3 at 4.49 Å, −40; 5/6 at 3.18 Å and 1/3 at 4.49 Å (0.8 μB on Co), −38; all at 3.18 Å and none at 4.49 Å (0.8 μB on Co), −36; parallel, 0. With each relaxed and with the full k-points, the best other state lies 38 meV per Co higher. The list leaves out further states, from −36 up.", "Parallel spins gain 73 meV per Co in another structure, to which an opposed order led, and the comparison allows for that.", "The list is from before parallel spins gained 73 meV per Co, so its differences hold much of that gain, and aren't couplings of the spins.", "Band gap (BEEF-vdW): none, so it is a metal. The density of states at the Fermi level, averaged over about 0.1 eV, is 0.52 per eV per atom. Its spin polarisation is 57%, in favour of the majority spin."]}, "run_times": {"this_calculation": ["VASP, BEEF-vdW single point, 30 runs: from 13 s (2 atoms, 1,372 k-points, light settings) to 51 min (8 atoms, 864 k-points, spin-polarised) on 16 vCPUs, summing to 4.7 h.", "The learned potential PET-OMat, finite-difference Hessian to precondition DFT's relaxation, 19 runs: from 7 s (2 atoms) to 16 s (8 atoms) on 4 vCPUs, summing to 2.9 min.", "VASP, BEEF-vdW relaxation, 21 runs: from 48 s (2 atoms, 3,456 k-points, 3 steps) to 3.6 h (8 atoms, 864 k-points, spin-polarised, 12 steps) on 16 vCPUs, summing to 14 h.", "VASP, BEEF-vdW single point with band energies (8 atoms, 864 k-points, bands at 160 k-points, spin-polarised): 46 min on 16 vCPUs (AMD EPYC).", "Together these used 318 vCPU-hours."]}}